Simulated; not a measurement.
{"material": "amorphous Ge₂₃Te₄₀Se₃₇", "nominal_atomic_percent": {"Ge": 23.0, "Se": 37.0, "Te": 40.0}, "how_its_cells_were_made": "A learned potential (a NEP) cooled 6 melts of about 100 atoms (starting temperature 1200 K) at 0.7 K/ps, under 0.3 GPa, and another, PET-MAD, annealed them. VASP, in r²SCAN+rVV10 without spin, then relaxed each glass's atoms and volume at 0 K. The melts were cooled under a load, which was chosen to bring six trial glasses near their measured densities. So fast a quench leaves more disorder than a real glass has, and the composition may really crystallise or unmix.", "cell": "Number 5 of 6. One cell's values scatter about the glass's.", "atoms_in_the_cell": {"Ge": 23, "Se": 37, "Te": 40}, "structure": {"method": "A learned potential's quench, last relaxed in r²SCAN+rVV10 by our DFT code.", "cubic_cell_side_angstrom": 14.885, "positions_angstrom": {"Ge": [[12.08, 1.14, 2.66], [1.06, 7.68, 14.33], [9.81, 1.84, 12.43], [5.56, 8.8, 6.81], [3.68, 11.15, 2.9], [10.42, 10.06, 14.72], [7.55, 9.93, 12.42], [7.23, 6.8, 4.74], [5.17, 3.23, 14.25], [7.97, 2.96, 0.75], [12.52, 4.74, 5.92], [14.83, 0.57, 4.3], [0.18, 5.1, 8.52], [1.62, 1.88, 7.01], [9.83, 4.05, 3.71], [4.27, 8.18, 12.27], [6.89, 11.33, 1.01], [11.14, 14.19, 14.42], [4.94, 5.9, 4.66], [13.19, 8.07, 7.26], [2.11, 7.85, 2.97], [14.78, 8.17, 10.62], [3.31, 9.58, 9.68]], "Se": [[2.92, 13.7, 10.38], [6.46, 7.97, 13.22], [6.64, 1.34, 14.53], [10.28, 14.8, 1.65], [11.37, 6.93, 6.43], [7.14, 11.95, 13.62], [9.33, 14.44, 12.91], [13.05, 0.59, 13.72], [12.64, 8.36, 9.6], [10.23, 3.6, 5.95], [8.21, 2.43, 3.05], [4.02, 6.99, 6.57], [4.13, 7.39, 10.02], [8.38, 2.49, 10.64], [14.71, 9.09, 12.82], [4.82, 3.78, 11.96], [6.87, 10.61, 10.26], [10.01, 3.18, 14.39], [3.62, 10.43, 11.9], [8.06, 6.14, 6.9], [2.72, 9.59, 4.47], [1.59, 9.26, 1.11], [4.91, 10.02, 1.19], [3.02, 6.59, 13.55], [11.86, 8.38, 0.65], [9.86, 9.44, 12.5], [0.33, 6.83, 6.91], [0.57, 5.91, 10.75], [8.81, 10.03, 1.6], [1.01, 9.7, 9.16], [13.11, 3.8, 8.32], [3.91, 6.29, 2.53], [10.23, 12.16, 5.22], [0.91, 2.66, 4.88], [6.74, 9.12, 4.74], [5.3, 12.26, 4.31], [6.54, 4.85, 0.45]], "Te": [[11.81, 13.11, 8.43], [9.07, 6.45, 2.98], [2.89, 3.19, 0.54], [2.5, 3.95, 8.29], [13.83, 10.39, 6.21], [1.79, 12.85, 2.09], [3.41, 0.03, 6.57], [14.47, 0.7, 1.7], [4.36, 10.94, 7.7], [1.24, 13.44, 5.29], [7.06, 14.0, 8.7], [3.98, 13.98, 14.57], [9.28, 11.7, 9.3], [5.02, 3.38, 5.22], [14.75, 6.54, 3.36], [12.39, 0.39, 5.12], [7.46, 8.14, 8.51], [10.64, 0.77, 8.87], [12.18, 12.28, 11.07], [6.39, 3.74, 7.62], [12.3, 1.85, 11.61], [0.73, 13.26, 8.83], [10.21, 6.17, 10.3], [12.02, 5.83, 12.4], [1.84, 12.28, 14.27], [12.02, 3.72, 2.36], [14.7, 13.39, 11.44], [11.98, 10.61, 4.22], [10.58, 6.36, 14.63], [5.08, 14.4, 12.12], [7.96, 4.95, 11.26], [6.57, 13.47, 2.49], [3.33, 1.69, 11.24], [12.3, 11.88, 14.56], [1.54, 1.81, 13.44], [8.95, 10.47, 6.75], [14.81, 5.68, 0.72], [8.71, 0.35, 6.93], [5.18, 1.35, 8.63], [14.5, 0.95, 8.4]]}}, "density": {"method": "The volume that VASP's r²SCAN+rVV10 gave after the learned potential's quench.", "known_error": "It was about 4% under the measured density in 32 chalcogenide glasses and films.", "g_per_cm3": 4.88}, "thermal_conductivity": {"method": "Calculated by the harmonic theory of Allen and Feldman, in r²SCAN+rVV10 without spin, by our plane-wave PAW DFT code. That relaxed the cell's atoms again at its volume, to 0.003 eV/Å, and found its force constants by perturbation theory, at 300 eV and Γ. They were interpolated to 4×4×4 wavevectors, with the long-ranged forces of the Born charges. A mode's diffusivity sums its couplings to the others by the heat flux, and we gave that sum's delta function a Gaussian's standard deviation of 0.33 meV, which is four spacings of the lower half of the modes. The modes have Bose–Einstein statistics, and the structure is frozen at every temperature. Anharmonicity, the long free paths of sound waves, any electrons' heat and a film's interfaces are left out.", "known_error": "It usually reads low, and it failed its check on changes. For about 35 chalcogenide glasses and films at room temperature, it gave a median of about 0.75 of the measured value, and 0.6 to 1.15 for eight in ten. Most bulk selenides read about 0.7, as did Ge₂Sb₂Te₅, the best-measured film, while one laboratory's films and two Te-rich glasses mostly read high. It followed the changes among bulk Ge–Ga–Se glasses, but among like tellurides it did worse than assuming none. Other temperatures are unchecked, and many such glasses soften or crystallise below 600 K.", "at_300_k_w_per_m_k": 0.124, "along_x_y_and_z_at_300_k_w_per_m_k": [0.13, 0.119, 0.123], "by_temperature_w_per_m_k": {"100 K": 0.115, "150 K": 0.12, "200 K": 0.122, "250 K": 0.123, "300 K": 0.124, "400 K": 0.124, "500 K": 0.125, "600 K": 0.125}}, "dielectric_response": {"method": "Perturbation theory in r²SCAN+rVV10 by our DFT code, on one shifted k-point, with the ions' part from the harmonic modes at Γ. One soft mode can dominate that part in a cell.", "known_error": "These weren't checked against measurements, and defect levels in a quenched cell's gap can inflate them. In 99 chalcogenide cells the electronic constant was a median 6% above that of a method in VASP, and the static one 9%. In this cell, the program warned that the k-points may be too few for this response.", "electronic_dielectric_constant": 10.0, "static_dielectric_constant": 18.6, "mean_born_charges_e": {"Ge": 2.35, "Se": -1.43, "Te": -0.03}}, "run_times": ["r²SCAN+rVV10 relaxation, perturbation theory with a field and Allen–Feldman sums in our DFT code (100 atoms): 2,797 s on 16 vCPUs (AMD EPYC)."]}